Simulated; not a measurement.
{"material": "amorphous Hf₆₂La₃₈ oxide", "nominal_atomic_percent": {"Hf": 22.06, "La": 13.52, "O": 64.41}, "how_its_cells_were_made": "The learned potential PET-MAD-S 1.6 cooled 6 melts of about 103 atoms (starting temperature 4300 to 4500 K) at 96 to 99 K/ps, with its pressure corrected to DFT's, to 45% of their starting temperature, and then to 300 K in a few ps. VASP, in r²SCAN+rVV10 without spin, then relaxed each glass's atoms and volume at 0 K. Springs kept the hot anions from pairing. So fast a quench leaves more disorder than a real glass has, and the composition may really crystallise or unmix.", "cell": "Number 6 of 6. One cell's values scatter about the glass's.", "atoms_in_the_cell": {"Hf": 23, "La": 14, "O": 67}, "structure": {"method": "A learned potential's quench, last relaxed in r²SCAN+rVV10 by our DFT code.", "cubic_cell_side_angstrom": 11.294, "positions_angstrom": {"Hf": [[6.54, 1.33, 7.94], [1.85, 2.15, 3.18], [10.0, 9.65, 10.95], [9.91, 3.21, 3.7], [5.18, 2.3, 0.02], [0.41, 6.43, 2.7], [9.23, 1.23, 0.37], [9.42, 10.1, 7.71], [7.05, 2.36, 2.99], [1.61, 7.91, 0.13], [7.17, 7.89, 8.97], [0.65, 7.79, 5.89], [10.93, 3.81, 0.54], [1.46, 9.87, 8.79], [4.32, 3.96, 3.13], [2.75, 4.51, 0.02], [8.69, 6.98, 1.0], [7.86, 11.25, 5.12], [3.79, 7.12, 4.56], [9.43, 5.58, 6.58], [4.38, 10.2, 10.28], [1.68, 1.06, 0.14], [4.61, 1.14, 4.9]], "La": [[2.77, 9.83, 2.81], [10.27, 9.57, 3.18], [10.73, 6.34, 9.4], [3.19, 6.61, 8.36], [1.41, 4.13, 5.94], [0.76, 0.2, 5.91], [7.51, 7.31, 4.37], [6.65, 10.3, 1.73], [10.2, 2.15, 8.53], [3.03, 1.86, 8.21], [4.7, 9.58, 6.83], [7.64, 4.44, 9.74], [5.68, 4.43, 6.49], [5.12, 6.92, 0.65]], "O": [[4.92, 2.13, 6.89], [10.62, 7.73, 0.11], [8.16, 3.96, 3.12], [9.68, 10.42, 5.65], [6.51, 2.1, 9.92], [9.81, 7.21, 2.77], [8.62, 1.58, 4.25], [3.29, 9.04, 0.45], [1.64, 0.42, 2.03], [9.85, 4.41, 8.23], [2.41, 4.0, 3.75], [2.57, 0.08, 9.9], [8.42, 6.44, 8.26], [3.45, 9.06, 8.85], [9.96, 7.3, 5.53], [3.93, 10.55, 4.71], [5.72, 2.98, 4.45], [0.73, 9.95, 10.8], [5.75, 3.26, 1.69], [7.26, 3.23, 7.72], [0.9, 9.45, 4.55], [8.45, 8.99, 0.87], [10.98, 4.56, 2.58], [4.15, 7.94, 2.82], [3.33, 4.51, 7.28], [6.13, 0.16, 6.14], [1.27, 7.83, 9.4], [4.7, 5.41, 4.48], [0.15, 9.07, 7.32], [5.57, 6.96, 8.26], [0.51, 6.13, 7.11], [1.56, 6.57, 4.33], [7.01, 6.97, 2.14], [3.18, 2.39, 10.75], [6.28, 0.49, 3.62], [0.93, 2.34, 7.38], [10.32, 4.23, 5.39], [2.47, 10.95, 7.31], [5.15, 0.04, 8.75], [3.11, 6.48, 10.7], [0.92, 4.4, 10.27], [0.01, 1.73, 10.76], [8.41, 0.63, 7.34], [2.8, 7.84, 6.25], [0.2, 1.97, 4.29], [5.43, 7.9, 5.33], [1.27, 5.96, 0.98], [9.22, 2.99, 10.64], [9.34, 8.71, 9.24], [11.09, 11.23, 8.27], [7.45, 9.28, 7.49], [10.09, 10.94, 1.3], [7.91, 9.7, 3.78], [10.14, 2.36, 1.8], [1.0, 8.37, 2.08], [3.87, 1.88, 2.97], [1.59, 3.02, 1.26], [4.85, 0.26, 0.49], [7.67, 5.49, 5.73], [3.79, 5.15, 1.66], [9.61, 5.33, 0.16], [7.31, 6.64, 10.75], [2.65, 1.69, 5.21], [5.98, 8.99, 10.52], [7.45, 1.17, 1.3], [9.06, 11.28, 10.06], [4.78, 4.29, 10.61]]}}, "density": {"method": "The volume that VASP's r²SCAN+rVV10 gave after the learned potential's quench.", "known_error": "It was 4% from the measured density (root mean square) in 45 oxide glasses and dense films.", "g_per_cm3": 8.21}, "thermal_conductivity": {"method": "Calculated by the harmonic theory of Allen and Feldman, in r²SCAN+rVV10 without spin, by our plane-wave PAW DFT code. That relaxed the cell's atoms again at its volume, to 0.003 eV/Å, and found its force constants by perturbation theory, at 500 eV and Γ. They were interpolated to 4×4×4 wavevectors, with the long-ranged forces of the Born charges. A mode's diffusivity sums its couplings to the others by the heat flux, and we gave that sum's delta function a Gaussian's standard deviation of 0.95 meV, which is four spacings of the lower half of the modes. The modes have Bose–Einstein statistics, and the structure is frozen at every temperature. Anharmonicity, the long free paths of sound waves, any electrons' heat and a film's interfaces are left out.", "known_error": "It usually reads low, and it failed its check on films. For about 55 bulk oxide glasses at room temperature, it gave a median 0.8 of the measured value, and 0.65 to 1.1 for eight in ten. About a quarter of those were measured as diffusivities, which we multiplied by our own heat capacities. For 19 oxide and nitride films the median was 0.8 too, but that range was 0.5 to 1.6, and it predicted the changes between one laboratory's films no better than assuming none. In–Zn and In–Ga–Zn oxides read 0.45 to 0.75, and no oxide of Hf or Zr could be checked. Other temperatures are nearly unchecked, and the cold values can be much lower still, as Si₃N₄'s was at 100 K.", "cautions": ["Some of these results are doubtful; see the notes after them."], "at_300_k_w_per_m_k": 0.786, "along_x_y_and_z_at_300_k_w_per_m_k": [0.791, 0.805, 0.761], "by_temperature_w_per_m_k": {"100 K": 0.421, "150 K": 0.563, "200 K": 0.665, "250 K": 0.736, "300 K": 0.786, "400 K": 0.846, "500 K": 0.878, "600 K": 0.897}, "notes_on_the_results": {"cautions": ["In this cell, some interpolated modes away from Γ are imaginary, and are left out."]}}, "dielectric_response": {"method": "Perturbation theory in r²SCAN+rVV10 by our DFT code, on a shifted 2×2×2 mesh, with the ions' part from the harmonic modes at Γ. One soft mode can dominate that part in a cell.", "known_error": "These weren't themselves checked against measurements. In 356 oxide cells both constants were a median 2% above those of a method in VASP, whose static constant erred by about 25% against measured oxides. That one was 1.6 to 1.8 times too high for five of nine films with much La or Zr, and only 0.4 to 0.6 of the four highest measured constants, those of Nb₂O₅, SrTa₂O₆, LaLuO₃ and a bismuth borate.", "electronic_dielectric_constant": 4.33, "static_dielectric_constant": 24.5, "mean_born_charges_e": {"Hf": 4.84, "La": 4.26, "O": -2.55}}, "run_times": ["r²SCAN+rVV10 relaxation, perturbation theory with a field and Allen–Feldman sums in our DFT code (104 atoms): 944 s on 16 vCPUs (AMD EPYC)."]}